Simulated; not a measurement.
{"formula": "CsTbCdSe3", "space_group": "Cmcm", "property": "relaxed structure and ground state", "method": {"name": "HSEsol", "program": "our DFT code", "in_general": "The crystal is relaxed with density functional theory in our DFT code, a plane-wave PAW code, using HSEsol, a hybrid of PBEsol with a quarter of exact exchange at short range, with spin. DFT starts from a learned potential's guess (PET-MAD or PET-OMat) where that lies near the starting structure, and from the starting structure too where the guess goes far. A few collinear magnetic orders are tried wherever a moment survives, and the relaxation keeps the starting symmetry unless such an order lowers it. All this is at 0 K, for perfectly ordered crystals, without zero-point energy, spin–orbit coupling, a Hubbard U or long-range dispersion forces. Here r²SCAN relaxes each crystal first and searches its magnetic orders. HSEsol then relaxes it again on a coarser k-mesh, and its energy is corrected to the usual mesh by the change that r²SCAN shows between the two. In HSE06, where we tested it, that leaves an error of about 2 meV per atom in an insulator, and up to 20 in a metal. Where both functionals give a crystal no moments and a gap of over 0.15 eV, and r²SCAN shows that the coarser mesh displaces its structure, that is corrected in the same way.", "caveats": ["Holding 4f in the core can leave false steps in formation energy against La and Lu, which keep it in the valence. We haven't measured them in HSEsol. A frozen 4f shell overstates the lanthanides' contraction. In our r²SCAN tests against measured cells, insulators' volumes were typically 2% too large with Pr or Nd and 1 to 2% too small with Dy to Tm, against 0.5% too large with Y, La or Lu.", "HSEsol keeps HSE06's screening length, which HSE06's authors chose partly by its agreement with 13 solids' measured band gaps, and this crystal may have been among them.", "Our PAW files hold the 4f electrons of Tb in the core, as those of a trivalent ion, so its 4f moments and levels are left out unless a method treats that shell by name."]}, "notes": ["Tb is calculated as trivalent, with its 4f electrons held in the core, so their moment and levels are left out. Its PAW file is pslibrary's, regenerated by Quantum ESPRESSO 7.5's atomic code with an added f projector that was set by agreement with VASP.", "Holding 4f in the core can leave false steps in formation energy against La and Lu, which keep it in the valence. We haven't measured them in HSEsol. A frozen 4f shell overstates the lanthanides' contraction. In our r²SCAN tests against measured cells, insulators' volumes were typically 2% too large with Pr or Nd and 1 to 2% too small with Dy to Tm, against 0.5% too large with Y, La or Lu."], "values": {"volume_Å3_per_atom": 30.93, "density_g_per_cm3": 5.74, "formation_energy_eV_per_atom": -1.562, "band_gap_eV": 3.02, "least_direct_gap_eV": 3.02, "magnetic_order_without_4f_moments": "none"}, "structure": {"cell": {"a": 4.236, "b": 15.891, "c": 11.026}, "sites": [["Cs", "4c", 0, 0.2564, 0.25], ["Tb", "4a", 0, 0, 0], ["Cd", "4c", 0, 0.5397, 0.25], ["Se", "4c", 0, 0.9393, 0.25], ["Se", "8f", 0, 0.381, 0.5465]], "relaxed_in": "HSEsol", "starting_structure": "a measured one from the Crystallography Open Database", "before_relaxation": {"space_group": "Cmcm", "cell": {"a": 4.261, "b": 15.832, "c": 11.11}, "sites": [["Cs", "4c", 0, 0.2574, 0.25], ["Tb", "4a", 0, 0, 0], ["Cd", "4c", 0, 0.5416, 0.25], ["Se", "4c", 0, 0.9402, 0.25], ["Se", "8f", 0, 0.3793, 0.546]]}}, "measured": ["Measured at 153 K: a = 4.261 Å, b = 15.832 Å and c = 11.110 Å (Mitchell et al., Inorganic Chemistry, 2003; COD 4313793). The relaxed volume is 1.0% smaller. In the measured cell, the relaxed fractional coordinates put every atom within 0.03 Å of its measured place."], "notes_on_the_results": {"notes": ["Relaxed CsTbCdSe₃: space group Cmcm, 12 atoms in the primitive cell, 30.93 Å³ per atom, 5.74 g/cm³", "Neighbours: Cs has 8 Se (2 at 3.60, 4 at 3.78 and 2 at 3.82 Å). Tb has 6 Se (4 at 2.89 and 2 at 2.92 Å) [TbSe₆ octahedron, angles 86 to 94°]. Cd has 4 Se (2 at 2.57 and 2 at 2.65 Å) [CdSe₄ tetrahedron, angles 106 to 121°]. Se1 has 2 Cd at 2.65 Å (106° apart), 2 Tb at 2.92 Å and 2 Cs at 3.60 Å. Se2 has 1 Cd at 2.57 Å, 2 Tb at 2.89 Å and 3 Cs (2 at 3.78 and 1 at 3.82 Å). The shortest Tb–Cd distance is 3.53 Å.", "Formation energy: −1.562 eV per atom, from bcc Cs (space group Im-3m), hcp Tb (space group P6_3/mmc, with weak ferromagnetic 5d moments in HSEsol), hcp Cd (space group P6_3/mmc) and trigonal Se (space group P3_121).", "Magnetism: no moments. Tb's 4f moment is left out, since its 4f electrons are held in the core.", "r²SCAN had relaxed the crystal to 32.18 Å³ per atom.", "Band gap (HSEsol): 3.02 eV, direct, at Γ. On this structure r²SCAN's gap is 2.67 eV, from Γ to the zone-boundary point k = (0, 1, 0), and its least direct gap is 2.73 eV. Here k is in the reciprocal axes of the conventional cell."]}, "run_times": {"this_calculation": ["Our DFT code, r²SCAN single point, 4 runs (12 atoms): from 8 s (20 k-points) to 18 s (24 k-points, spin-polarised) on 4 vCPUs (AMD EPYC), summing to 53 s.", "Our DFT code, r²SCAN relaxation (12 atoms, 24 k-points, 5 steps): 18 s on 4 vCPUs (AMD EPYC).", "Our DFT code, HSEsol relaxation (12 atoms, 20 k-points, 6 steps): 4.8 min on 16 vCPUs (AMD EPYC).", "Our DFT code, r²SCAN single point with band energies (12 atoms, 24 k-points, bands at 49 k-points): 10 s on 16 vCPUs (Intel Xeon).", "Our DFT code, r²SCAN single point with band energies (12 atoms, 24 k-points, bands at 8 k-points): 14 s on 4 vCPUs (AMD EPYC).", "Our DFT code, HSEsol single point with band energies (12 atoms, 24 k-points, bands at 1 k-point): 55 s on 16 vCPUs (AMD EPYC).", "Together these used 1.7 vCPU-hours."]}}